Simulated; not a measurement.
{"formula": "MnNi2Ga2", "space_group": "P-3m1", "property": "relaxed structure and formation energy", "method": {"name": "r²SCAN", "program": "dft", "known_error": "On magnetic metals in our tests, it missed measured formation enthalpies by 0.08 eV per atom and volumes by 2% on average. Its competing phases and elements may have used any of our builds. Put on one zero, their energies agreed within 0.13 meV per atom in nine of ten, but about one magnetic run in fifty ended in another state."}, "notes": ["A learned potential took the relaxation's first steps, and DFT finished it. No distortion of lower symmetry was looked for, except any that an order of spins or orbitals brings, so the crystal may be unstable against one.", "The hull is built from a list of measured and predicted phases of these elements, in the same method. Most of those were relaxed by a learned potential and then loosely by DFT, which in a few left the potential's cell as it was.", "In our tests the cohesive energies of 22 transition metals missed by 0.4 eV per atom on average, and a compound carries its elements' errors in proportion.", "The states at the Fermi level are averaged over about 0.1 eV.", "The formation energy is relative to antiferromagnetic δ-Mn (lower in r²SCAN than its usual form), ferromagnetic fcc Ni and α-Ga.", "Our list of phases has no other structure of this formula, so none was compared.", "r²SCAN can give a metal moments that are too large, or that the real one lacks, and can choose the wrong order."], "values": {"formation_energy_eV_per_atom": -0.321, "energy_above_hull_meV_per_atom": 72, "cohesive_energy_eV_per_atom": 3.96, "band_gap_eV": 0.0, "states_at_fermi_level_per_eV_per_atom": 0.4, "unenhanced_sommerfeld_coefficient_mJ_per_K2_per_mol_of_atoms": 0.93, "density_g_per_cm3": 7.54, "volume_Å3_per_atom": 13.74, "magnetic_order": "ferromagnetic", "kind_of_order_is_decided_in_this_method": true, "net_moment_μB_per_formula_unit": 3.99, "dimensions_of_bonding": 3, "is_polar": false, "nearest_neighbours_Å": {"Ni–Ga": 2.4, "Mn–Ni": 2.46}, "neighbours": {"Mn": "6 Ni at 2.46 Å and 6 Ga at 2.88 Å", "Ni": "5 Ga (2 at 2.40 and 3 at 2.53 Å), 3 Mn at 2.46 Å and 3 Ni at 2.76 Å", "Ga": "5 Ni (2 at 2.40 and 3 at 2.53 Å), 3 Ga at 2.76 Å and 3 Mn at 2.88 Å"}, "lowest_mixture_of_other_formulas": [{"formula": "MnNiGa", "space_group": "P6_3/mmc", "share_of_atoms": 0.4, "formation_energy_eV_per_atom": -0.367, "structure_is_from": "the Materials Project"}, {"formula": "Ni2Ga3", "space_group": "P-3m1", "share_of_atoms": 0.333, "formation_energy_eV_per_atom": -0.426, "structure_is_from": "the Materials Project"}, {"formula": "Ni2MnGa", "space_group": "I4/mmm", "share_of_atoms": 0.267, "formation_energy_eV_per_atom": -0.391, "structure_is_from": "the Materials Project"}], "energy_above_that_mixture_meV_per_atom": 72}, "structure": {"cell": {"a": 4.066, "c": 4.796}, "sites": [["Mn", "1a", 0, 0, 0], ["Ni", "2d", "1/3", "2/3", 0.1521], ["Ga", "2d", "1/3", "2/3", 0.6516]], "relaxed_in": "r²SCAN", "before_relaxation": {"source": "a calculated one from the Alexandria database", "space_group": "P-3m1", "cell": {"a": 4.087, "c": 4.863}, "sites": [["Mn", "1a", 0, 0, 0], ["Ni", "2d", "1/3", "2/3", 0.1526], ["Ga", "2d", "1/3", "2/3", 0.6529]]}}, "run_times": {"relaxation_and_ground_state": ["The learned potential PET-OMat, first guess at the structure, which DFT may not use (5 atoms): 8 s on 4 vCPUs (AMD EPYC).", "r²SCAN single point, 6 runs (spin-polarised): from 8 s (5 atoms, 486 k-points, light settings) to 24 s (5 atoms, 1,440 k-points) on 4 vCPUs (AMD EPYC), summing to 76 s.", "r²SCAN single point, 6 runs (spin-polarised): from 8 s (10 atoms, 288 k-points, light settings) to 16 s (10 atoms, 720 k-points) on 16 vCPUs (AMD EPYC), summing to 70 s.", "r²SCAN relaxation, 4 runs (spin-polarised): from 11 s (5 atoms, 648 k-points, 5 steps) to 29 s (10 atoms, 720 k-points, 4 steps) on 16 vCPUs (AMD EPYC), summing to 67 s.", "r²SCAN single point with band energies (5 atoms, 1,440 k-points, bands at 376 k-points, spin-polarised): 11 s on 16 vCPUs (AMD EPYC).", "Together these used 45 vCPU-minutes."]}}